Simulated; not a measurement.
{"formula": "TaSe3", "space_group": "P2_1/m", "property": "relaxed structure and formation energy", "method": {"name": "r²SCAN+rVV10", "program": "dft", "known_error": "On layered crystals in our tests, it missed measured formation enthalpies by 0.08 eV per atom and volumes by 1.9% on average. Its competing phases and elements may have used any of our builds. Put on one zero, their energies agreed within 0.13 meV per atom in nine of ten, but about one magnetic run in fifty ended in another state."}, "notes": ["A learned potential took the relaxation's first steps, and DFT finished it. No distortion of lower symmetry was looked for, except any that an order of spins or orbitals brings, so the crystal may be unstable against one.", "The values with spin–orbit coupling rest on a further run, with no atom moved. All the others leave it out.", "The hull is built from a list of measured and predicted phases of these elements, in the same method. Most of those were relaxed by a learned potential and then loosely by DFT, which in a few left the potential's cell as it was.", "In our tests the cohesive energies of 22 transition metals missed by 0.4 eV per atom on average, and a compound carries its elements' errors in proportion.", "The states at the Fermi level are averaged over about 0.1 eV.", "A label such as Se1 counts that element's sites, in the structure's order.", "A crystal with this formula and space group has been made, but this one began from another, predicted structure, and needn't have the same arrangement of atoms.", "The formation energy is relative to bcc Ta and trigonal Se."], "values": {"formation_energy_eV_per_atom": -0.722, "energy_above_hull_meV_per_atom": 40, "cohesive_energy_eV_per_atom": 4.83, "band_gap_eV": 0.0, "states_at_fermi_level_per_eV_per_atom": 0.24, "unenhanced_sommerfeld_coefficient_mJ_per_K2_per_mol_of_atoms": 0.56, "density_g_per_cm3": 8.13, "volume_Å3_per_atom": 21.32, "magnetic_order": "none", "formation_energy_with_spin_orbit_eV_per_atom": -0.718, "band_gap_with_spin_orbit_eV": 0.0, "states_at_fermi_level_with_spin_orbit_per_eV_per_atom": 0.24, "dimensions_of_bonding": 2, "is_polar": false, "nearest_neighbours_Å": {"Se–Se": 2.61, "Ta–Se": 2.62}, "neighbours": {"Ta": "8 Se at 2.62 to 2.90 Å", "Se1": "2 Se at 2.61 and 2.72 Å and 2 Ta at 2.62 Å", "Se2": "2 Se at 2.61 and 2.72 Å and 2 Ta at 2.63 Å", "Se3": "4 Ta (2 at 2.64, 1 at 2.89 and 1 at 2.90 Å)"}, "shortest_distances_of_other_pairs_Å": {"Ta–Ta": 3.47}, "lowest_mixture_of_other_formulas": [{"formula": "Ta2Se9", "space_group": "P-1", "share_of_atoms": 0.55, "formation_energy_eV_per_atom": -0.524, "structure_is_by_analogy": true}, {"formula": "TaSe2", "space_group": "P6_3/mmc", "share_of_atoms": 0.45, "formation_energy_eV_per_atom": -0.938, "structure_is_from": "the Materials Project"}], "energy_above_that_mixture_meV_per_atom": -12}, "structure": {"cell": {"a": 5.335, "b": 3.472, "c": 9.299, "beta": 97.97}, "sites": [["Ta", "2e", 0.2091, 0.25, 0.3313], ["Se", "2e", 0.0745, 0.25, 0.8285], ["Se", "2e", 0.5847, 0.25, 0.8291], ["Se", "2e", 0.7387, 0.25, 0.4533]], "relaxed_in": "r²SCAN+rVV10", "before_relaxation": {"source": "a calculated one from the Alexandria database", "space_group": "P2_1/m", "cell": {"a": 5.418, "b": 3.497, "c": 9.7, "beta": 97.11}, "sites": [["Ta", "2e", 0.2127, 0.25, 0.3361], ["Se", "2e", 0.0669, 0.25, 0.8154], ["Se", "2e", 0.5742, 0.25, 0.8153], ["Se", "2e", 0.7403, 0.25, 0.4556]]}}, "notes_on_the_results": {"notes": ["Through its 8 Se, Ta shares faces with 2 Ta, edges with 4 Ta, and corners with 2 Ta.", "The strongest bonds, judged by their lengths, form layers, and the shortest contact between those is Se–Se at 3.81 Å.", "The crystal lies 40 meV per atom above another structure of this formula, one from the Materials Project in space group P2_1/m too but with its atoms arranged differently. That structure has a formation energy of −0.762 eV per atom and 21.9 Å³ per atom, and is listed with 16 atoms in its primitive cell. On its own mesh of k-points, that structure's gap is zero in r²SCAN+rVV10.", "No lower state came from starting with parallel spins."]}, "run_times": {"relaxation_and_ground_state": ["The learned potential PET-MAD, first guess at the structure, which DFT may not use (8 atoms): 15 s on 4 vCPUs (AMD EPYC).", "r²SCAN+rVV10 single point, 2 runs (8 atoms): 10 s (180 k-points, light settings) and 14 s (60 k-points, spin-polarised) on 4 vCPUs (AMD EPYC).", "r²SCAN+rVV10 single point, 2 runs (8 atoms, 180 k-points, spin-polarised, light settings): 7 to 8 s each on 16 vCPUs (AMD EPYC).", "r²SCAN+rVV10 relaxation, 2 runs (8 atoms): 13 s (210 k-points, 8 steps) and 20 s (504 k-points, 6 steps) on 16 vCPUs (AMD EPYC).", "r²SCAN+rVV10 single point with band energies (8 atoms, 288 k-points, bands at 365 k-points): 12 s on 16 vCPUs (AMD EPYC).", "r²SCAN+rVV10 single point with density of states (8 atoms, 150 k-points, 1,200-point k-mesh for the density of states): 11 s on 16 vCPUs (AMD EPYC).", "r²SCAN+rVV10+SOC single point with density of states (8 atoms, 150 k-points, 1,200-point k-mesh for the density of states): 39 s on 16 vCPUs (AMD EPYC).", "Together these used 32 vCPU-minutes."]}}